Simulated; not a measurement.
{"formula": "Ni9Al2As", "space_group": "P4/mmm", "property": "orbital make-up of the electronic states", "method": {"name": "r²SCAN, with Löwdin's projections of the states", "program": "our DFT code", "known_error": "In our tests on 61 crystals, our DFT code and VASP agreed within 0.05 eV on a centre and 1 point on a share nine times in ten, but another choice of orbitals often changes a share by 10 to 60% of itself, and typically moves a centre by 0.1 eV, or by 0.3 for an early metal's d and 0.7 for a metal's p."}, "notes": ["Our DFT code projects the states on free atoms' orbitals, made orthogonal by Löwdin's method, and our own script averages over energy, so counts and shares are approximate.", "A shell's centre is the mean energy of the middle 80% of its filled states, over all its element's atoms, and its marks are the means around their 10% and 90% points. Its count includes its share of the bonds, so a formally empty shell has one too.", "Energies are from the Fermi level, and states are counted down to −12 eV, or −17 for Al 3p, As 4s and As 4p. A shell may have gaps between its marks, so its centre is a mean and needn't be a level. Weight in a distant band can pull a mark far out, and the centre too.", "Densities of states are of both spins, and are converged to about 5%, except beside narrow peaks and in dips. Those at the Fermi level are averaged over about 0.1 eV, so beside a steep edge they take in its tail.", "The rest of the states lies in shells that aren't named, such as most elements' outer s, or in no orbital, as between the atoms. Most metals' empty p shells aren't projected on, so their neighbours' counts and shares take in part of that weight."], "caution": "The crystal's structure or ground state is in some doubt; see the notes after the results.", "structure": {"cell": {"a": 3.523, "c": 10.645}, "sites": [["Ni", "1a", 0, 0, 0], ["Ni", "2e", 0, 0.5, 0.5], ["Ni", "2g", 0, 0, 0.333], ["Ni", "4i", 0, 0.5, 0.1676], ["Al", "2h", 0.5, 0.5, 0.3363], ["As", "1c", 0.5, 0.5, 0]], "relaxed_in": "r²SCAN", "starting_structure": "a calculated one from the Alexandria database"}, "values": {"filled_shells": {"Ni 3d": {"electrons_per_atom": 8.9, "centre_eV": -2.1, "lower_mark_eV": -4.0, "upper_mark_eV": -0.8}, "Al 3p": {"electrons_per_atom": 2.4, "centre_eV": -4.41, "lower_mark_eV": -7.5, "upper_mark_eV": -1.9}, "As 4s": {"electrons_per_atom": 1.7, "centre_eV": -12.59, "lower_mark_eV": -14.1, "upper_mark_eV": -4.5}, "As 4p": {"electrons_per_atom": 3.7, "centre_eV": -5.8, "lower_mark_eV": -7.9, "upper_mark_eV": -2.6}}, "states_at_the_fermi_level_per_eV_per_atom": 0.48, "mean_states_per_eV_per_atom_in_ranges_from_the_fermi_level": {"−1.5 to 0 eV": 1.79, "−0.3 to 0 eV": 0.5, "0 to 0.3 eV": 0.56, "0 to 1.5 eV": 0.45}, "shares_at_the_fermi_level_percent": {"Ni 3d": 89, "Al 3p": 3, "As 4p": 2, "the rest": 6}, "states_at_the_fermi_level_per_eV_per_atom_of_its_element": {"Ni 3d": 0.58, "Al 3p": 0.088, "As 4s": 0.006, "As 4p": 0.12}}, "ground_state": {"method": "r²SCAN", "program": "our DFT code", "energy_above_hull_meV_per_atom": 17, "magnetic_order": "antiferromagnetic", "kind_of_order_is_decided_in_this_method": false}, "notes_on_the_results": {"notes": ["Within 1.5 eV of the Fermi level the density of states, per eV and atom and averaged over about 0.1 eV, is highest (3.08) at −1.40 eV. It stays above half of that from −1.78 to −0.73 eV, which reaches beyond those 1.5 eV. Within 1.5 eV of the Fermi level it is lowest (0.32) at +1.15 eV.", "The remaining notes are on the crystal's structure and ground state.", "The magnetic order is undecided, since the lowest states are too close to rank with confidence. DFT often gives a metal weak moments that the real one lacks, so this one's may not be real."]}, "run_times": {"this_property": ["Our DFT code, r²SCAN single point with density of states (24 atoms, 300 k-points, 1,444-point k-mesh for the density of states, spin-polarised): 2.7 min on 16 vCPUs (AMD EPYC)."]}}